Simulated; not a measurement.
{"formula": "KF", "space_group": "Fm-3m", "property": "relaxed structure and ground state", "method": {"name": "r²SCAN", "program": "VASP 6.6.1", "in_general": "The crystal is relaxed with density functional theory in VASP, a plane-wave PAW code, using r²SCAN, a meta-GGA functional, with spin. DFT starts from a learned potential's guess (PET-MAD or PET-OMat) where that lies near the starting structure, and from the starting structure too where the guess goes far. A few collinear magnetic orders are tried wherever a moment survives, and the relaxation keeps the starting symmetry unless such an order lowers it. All this is at 0 K, for perfectly ordered crystals, without zero-point energy, spin–orbit coupling, a Hubbard U or long-range dispersion forces. VASP gives the energies, forces and stresses, and our own optimiser moves the atoms and the cell, with the stress corrected for the finite cutoff."}, "values": {"volume_Å3_per_atom": 18.77, "density_g_per_cm3": 2.57, "formation_energy_eV_per_atom": -2.94, "cohesive_energy_eV_per_atom": 3.79, "band_gap_eV": 6.92, "least_direct_gap_eV": 6.92, "magnetic_order": "none"}, "structure": {"cell": {"a": 5.315}, "sites": [["K", "4a", 0, 0, 0], ["F", "4b", 0.5, 0.5, 0.5]], "relaxed_in": "r²SCAN", "starting_structure": "a measured one from the Crystallography Open Database", "before_relaxation": {"space_group": "Fm-3m", "cell": {"a": 5.347}, "sites": [["K", "4a", 0, 0, 0], ["F", "4b", 0.5, 0.5, 0.5]]}}, "measured": ["Measured at an unlisted temperature: a = 5.347 Å (Wyckoff, Crystal Structures, volume 1, 1963; COD 9008652). The relaxed volume is 1.8% smaller."], "notes_on_the_results": {"notes": ["Relaxed KF: space group Fm-3m, 2 atoms in the primitive cell, 18.77 Å³ per atom, 2.57 g/cm³", "Neighbours: K has 6 F at 2.66 Å [KF₆ octahedron]. F has 6 K at 2.66 Å. The shortest K–K distance is 3.76 Å.", "Formation energy: −2.940 eV per atom, from bcc K (space group Im-3m) and F₂ molecules.", "Cohesive energy: 3.79 eV per atom, from free atoms. The elements' own are K 0.85, F 0.84.", "Magnetism: no moments survive from a start with parallel spins.", "Band gap (r²SCAN): 6.92 eV, direct, at Γ."]}, "run_times": {"this_calculation": ["VASP, r²SCAN single point, 2 runs (2 atoms): 9 s (8×8×8 k-mesh) and 13 s (5×5×5 k-mesh, spin-polarised, light settings) on 4 vCPUs (AMD EPYC).", "The learned potential PET-OMat, finite-difference Hessian to precondition DFT's relaxation (2 atoms): 10 s on 4 vCPUs (AMD EPYC).", "VASP, r²SCAN relaxation (2 atoms, 5×5×5 k-mesh, 3 steps): 24 s on 4 vCPUs (AMD EPYC).", "VASP, r²SCAN single point with band energies (2 atoms, 6×6×6 k-mesh, bands at 70 k-points): 19 s on 4 vCPUs (AMD EPYC).", "Together these used 5.0 vCPU-minutes."]}}